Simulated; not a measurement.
{"formula": "CaFe2O4", "space_group": "Fd-3m", "property": "orbital make-up of the electronic states", "method": {"name": "r²SCAN+U (U = 2.5 eV on Fe), with Löwdin's projections of the states", "program": "our DFT code", "known_error": "In our tests on eleven compounds of Cr to Ni, VASP's U, which acts on other orbitals than our DFT code's, gave the d states 1 to 9 points more of the valence edge, in one made the lowest empty state another band's, and moved the d states' centre up by up to 0.4 eV and the anion's p down by up to 0.6 in the five where those were compared, while another choice of orbitals often changes a share by 10 to 60% of itself."}, "notes": ["Our DFT code projects the states on free atoms' orbitals, made orthogonal by Löwdin's method, and our own script averages over energy, so counts and shares are approximate.", "A shell's centre is the mean energy of the middle 80% of its filled states, over all its element's atoms, and its marks are the means around their 10% and 90% points. Its count includes its share of the bonds, so a formally empty shell has one too.", "What a shell has below the lowest energy that is counted, as in the 2s bands of N, O and F, is left out, so its count can be short.", "Energies are from the valence-band top, and states are counted down to −12 eV. A shell may have gaps between its marks, so its centre is a mean and needn't be a level. Weight in a distant band can pull a mark far out, and the centre too.", "The U lowers the filled states of the shell that it acts on and raises the empty ones, so these figures depend on its size.", "The shares of the highest filled and the lowest empty state are means over any states that are degenerate with them. Those within 0.3 eV can differ, since a flatter band nearby can outweigh that state.", "The rest of the states lies in shells that aren't named, such as most elements' outer s, or in no orbital, as between the atoms. Most metals' empty p shells aren't projected on, so their neighbours' counts and shares take in part of that weight.", "The empty d shell of Ca is projected on for the shares, and not for the counts.", "The d shell of Ca is wide enough to take in part of the neighbours' states, so its weight in the filled states can be too high.", "The remaining notes are on the crystal's structure and ground state.", "In our tests on oxides, the gap in r²SCAN with a U missed measured ones by 0.5 eV on average, and was about as often too wide as too narrow.", "r²SCAN+U can choose the wrong magnetic order, or give one to a crystal that really has none."], "caution": "The crystal's structure or ground state is in some doubt; see the notes after the results.", "structure": {"origin_choice": 2, "cell": {"a": 8.807}, "sites": [["Ca", "8a", 0.125, 0.125, 0.125], ["Fe", "16d", 0.5, 0.5, 0.5], ["O", "32e", 0.268, 0.268, 0.268]], "relaxed_in": "r²SCAN+U (U = 2.5 eV on Fe)", "starting_structure": "a calculated one from the Alexandria database"}, "values": {"filled_shells": {"Fe 3d": {"electrons_per_atom": 5.6, "centre_eV": -5.73, "lower_mark_eV": -6.8, "upper_mark_eV": -1.9}, "O 2p": {"electrons_per_atom": 5.2, "centre_eV": -2.45, "lower_mark_eV": -4.9, "upper_mark_eV": -0.5}}, "shares_within_0.3_eV_of_the_valence_band_top_percent": {"O 2p": 78, "Fe 3d": 17, "Ca 3d": 2, "the rest": 3}, "shares_within_0.3_eV_of_the_conduction_band_bottom_percent": {"Fe 3d": 91, "O 2p": 7, "Ca 3d": 1, "the rest": 2}, "shares_of_the_highest_filled_state_percent": {"O 2p": 81, "Fe 3d": 15, "Ca 3d": 2, "the rest": 2}, "shares_of_the_lowest_empty_state_percent": {"Fe 3d": 92, "O 2p": 6, "the rest": 2}}, "ground_state": {"method": "r²SCAN+U", "program": "our DFT code", "energy_above_hull_meV_per_atom": 84, "magnetic_order": "antiferromagnetic"}, "notes_on_the_results": {"notes": ["The remaining notes are on the crystal's structure and ground state.", "The crystal lies 84 meV per atom above another structure of this formula, one from the Materials Project in space group Pnma.", "In its magnetic order, a distortion strains the crystal by up to 0.8% and shifts atoms by up to 0.01 Å, which is averaged out in the structure that is given."]}, "run_times": {"this_property": ["Our DFT code, r²SCAN+U single point with density of states, 2 runs (28 atoms, 48 k-points, 567-point k-mesh for the density of states, spin-polarised): 75 s to 1.9 min each on 16 vCPUs (Intel Xeon).", "Of these, the runs added for the analysis of the shells (methods run: r²SCAN+U) used 30 vCPU-minutes.", "Of these, the runs added for the analysis of the band edges (methods run: r²SCAN+U) used 20 vCPU-minutes.", "A calculation may also rest on runs that weren't added for it."]}}